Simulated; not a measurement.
{"formula": "LiAg4Cl7", "space_group": "Cm", "property": "electric field gradients and quadrupole couplings", "method": {"name": "r²SCAN", "program": "dft", "known_error": "In our tests on 74 crystals, none a known magnet or with a U, 83 quadrupole couplings lay typically 10% from the measured ones, but small ones can be far off, and in four salts with nearly degenerate d orbitals Fe's Mössbauer splittings were mostly 1.6 to 3 times too large."}, "notes": ["The gradients are for atoms at rest. Vzz is the tensor's principal value of largest size. A coupling is the size of eQVzz/h, for the isotope's tabulated quadrupole moment Q (Stone, IAEA, INDC(NDS)-0833, 2021). A site's number counts its element's sites in the structure's order.", "The gradients are those of the magnetic state, whose order, uneven filling of the orbitals or slight distortion can give a site a gradient or an asymmetry that the structure's symmetry forbids. Where it makes a site's atoms differ, the largest is given. An NQR line leaves out the hyperfine field of that order, which would split it.", "The remaining notes are on the crystal's structure and ground state.", "Without a U, r²SCAN can turn an insulating oxide or halide with moments into a metal.", "r²SCAN can give a metal moments that are too large, or that the real one lacks, and can choose the wrong order."], "caution": "Some of these results are doubtful; see the notes after them.", "structure": {"cell": {"a": 12.241, "b": 3.658, "c": 12.491, "beta": 104.93}, "sites": [["Li", "2a", 0, 0, 0], ["Ag", "2a", 0.1307, 0, 0.4423], ["Ag", "2a", 0.2306, 0, 0.8701], ["Ag", "2a", 0.4287, 0, 0.5984], ["Ag", "2a", 0.7982, 0, 0.1738], ["Cl", "2a", 0.0707, 0, 0.6666], ["Cl", "2a", 0.1862, 0, 0.2339], ["Cl", "2a", 0.4064, 0, 0.0945], ["Cl", "2a", 0.4866, 0, 0.3887], ["Cl", "2a", 0.6223, 0, 0.9558], ["Cl", "2a", 0.7799, 0, 0.5213], ["Cl", "2a", 0.8558, 0, 0.8246]], "relaxed_in": "r²SCAN", "starting_structure": "a calculated one from the Alexandria database"}, "values": {"sites": {"Li": {"Vzz_1e21_V_per_m2": 0.02}, "Ag1": {"Vzz_1e21_V_per_m2": -2.41, "asymmetry": 0.85}, "Ag2": {"Vzz_1e21_V_per_m2": -1.18, "asymmetry": 0.62}, "Ag3": {"Vzz_1e21_V_per_m2": 1.09, "asymmetry": 0.34}, "Ag4": {"Vzz_1e21_V_per_m2": 1.05, "asymmetry": 0.48}, "Cl1": {"Vzz_1e21_V_per_m2": -9.52, "asymmetry": 0.21, "Vzz_axis": "at 85° to its shortest bond (to Ag)", "isotope": "35Cl", "quadrupole_coupling_size_MHz": 18.8, "highest_NQR_line_MHz": 9.47}, "Cl2": {"Vzz_1e21_V_per_m2": -10.9, "asymmetry": 0.24, "Vzz_axis": "at 85° to its shortest bond (to Ag)", "isotope": "35Cl", "quadrupole_coupling_size_MHz": 21.5, "highest_NQR_line_MHz": 10.9}, "Cl3": {"Vzz_1e21_V_per_m2": -9.79, "asymmetry": 0.12, "Vzz_axis": "at 86° to its shortest bond (to Li)", "isotope": "35Cl", "quadrupole_coupling_size_MHz": 19.3, "highest_NQR_line_MHz": 9.69}, "Cl4": {"Vzz_1e21_V_per_m2": -9.26, "asymmetry": 0.32, "Vzz_axis": "along c", "isotope": "35Cl", "quadrupole_coupling_size_MHz": 18.3, "highest_NQR_line_MHz": 9.3}, "Cl5": {"Vzz_1e21_V_per_m2": -7.86, "asymmetry": 0.02, "Vzz_axis": "at 81° to its shortest bond (to Li)", "isotope": "35Cl", "quadrupole_coupling_size_MHz": 15.5, "highest_NQR_line_MHz": 7.76}, "Cl6": {"Vzz_1e21_V_per_m2": -18.4, "asymmetry": 0.06, "Vzz_axis": "at 89° to its shortest bond (to Ag)", "isotope": "35Cl", "quadrupole_coupling_size_MHz": 36.4, "highest_NQR_line_MHz": 18.2}, "Cl7": {"Vzz_1e21_V_per_m2": -8.01, "asymmetry": 0.57, "Vzz_axis": "at 15° to its shortest bond (to Li)", "isotope": "35Cl", "quadrupole_coupling_size_MHz": 15.8, "highest_NQR_line_MHz": 8.33}}}, "ground_state": {"method": "r²SCAN", "program": "dft", "energy_above_hull_meV_per_atom": 47, "magnetic_order": "ferromagnetic", "kind_of_order_is_decided_in_this_method": false}, "notes_on_the_results": {"notes": ["By Löwdin's projections, Cl2's p orbital along the axis of Vzz holds 1.95 electrons, and the two across it 1.78 each on average; Cl3's p orbital along the axis of Vzz holds 1.95 electrons, and the two across it 1.82 each on average; Cl6's p orbital along the axis of Vzz holds 1.99 electrons, and the two across it 1.74 each on average. These counts move charge from anions to cations, so they compare only between sites with like neighbours, and to about 0.03 electron. In our tests such counts followed large changes of a gradient, but not always those of about 10%.", "At Li, Ag1, Ag2, Ag3 and Ag4, a coarser mesh of k-points may change the gradient by up to a quarter, or by 0.04 × 10²¹ V/m² where it is small.", "At Li the asymmetry comes out as 0.49, and 7Li's coupling and highest NQR line as 0.023 and 0.012 MHz. Only Vzz is given as a value, and it shows only that the gradient is near zero, since in a metal so small a one may be mostly the k-mesh's noise.", "Where the asymmetry is near 1, Vzz's sign and axis say little.", "The remaining notes are on the crystal's structure and ground state.", "The crystal's relaxation moved far from the starting structure.", "The magnetic order is undecided, since the lowest states are too close to rank with confidence."]}, "run_times": {"this_property": ["r²SCAN single point with electric field gradients, 2 runs (12 atoms, spin-polarised): 88 s (432 k-points) and 3.9 min (800 k-points) on 16 vCPUs (Intel Xeon).", "r²SCAN single point (12 atoms, 384 k-points, spin-polarised): 2.5 min on 16 vCPUs (Intel Xeon).", "Together these used 2.1 vCPU-hours."]}}